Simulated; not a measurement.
{"material": "amorphous Si₃N₄", "defect": "interstitial Pt", "method": "These results are calculated by density functional theory, in the hybrid HSE06 unless a key names another functional. The film is modelled by 6 periodic cells, with no surface, which were chosen from 32 for a low energy, a wide gap and few dangling bonds. First learned NEP potentials quenched them from the melt at about 20 K/ps and a chosen density, with springs against gas molecules, and the learned PET-MAD-S 1.6 annealed those. r²SCAN then aged each by keeping whichever of over 100 local disturbances lowered it, and r²SCAN+rVV10 relaxed it to zero stress. Plain r²SCAN then relaxed its atoms once more. Each site is a random hollow of a cell. The film only relaxes about the defect, and isn't melted or annealed with it, so an impurity that was there during growth may be bonded otherwise. The search can move the defect by a bond or more, and to another place at each charge. Our plane-wave PAW DFT code relaxed each charge at fixed volume and spin, first in r²SCAN (500 eV) from distorted starts and from the neighbouring charges' structures, and then in HSE06 (450 eV) from the best of those, at Γ. Spin–orbit coupling and zero-point motion are left out. Charged cells have Kumagai and Oba's correction, and vertical levels that of Gake et al., both in our own code, with the film's dielectric constants from perturbation theory in r²SCAN, at Γ in one to three of its cells.", "known_error": "In our tests, mostly on vacancies, H and main-group guests in oxides and nitrides, a site's thermodynamic level in HSE06 moved by 0.05 eV in VASP at the same structures (root mean square), by 0.2 in a cell four times as large, and by 0.2 with 60% more starts, which moved a mean of six sites by 0.1. Most hardly moved, and a few by 1 eV or more. Those starts moved HSE06's vertical levels by 0.4 eV, and formation energies in both HSE06 and r²SCAN by 0.2, apart from two sites in Si₃N₄. Where we compared them, HSE06's gaps of such cells lay from about 1.5 eV under measured ones (SiO₂ and AlN) to about 1 over (Nb₂O₅), so whether a level near an edge is in a real film's gap isn't settled.", "check_against_measurements": "We found no measured level of an identified defect in an amorphous nitride. In HSE06, eleven vertical levels in amorphous oxides were 0.9 eV from measured absorption, photoemission and detrapping energies (root mean square), which misses our bar of 0.6, though an absorption also has the attraction that these leave out. The error in a change was 1.2 eV, against 2.1 for predicting none. HSE06's thermodynamic levels in two silicate glasses failed against redox potentials in melts: under 80% of pairs were in order, and changes were worse than predicting none. A melt compensates each charge and these cells don't, and the errors follow the defect's charge, by about 1 eV for each unit.", "definitions": "A level is the Fermi level at which two relaxed charges are equal in energy, whatever barrier lies between them. A vertical level keeps the atoms of its first charge, and has no attraction between electron and hole. Each method's edges are its own highest filled and lowest empty levels of the same cell with nothing added. They can be tail states, and they and the film's own traps can lie on the miscoordinated atoms that a fast quench leaves. U is the level at which a charge gains an electron less that at which it loses one. It is given only at sites where every carrier is on or beside the defect, and the spin on the Pt changes in both steps with no bond between anions made or broken, so its mean needn't be the difference of the mean levels. A carrier counts as spread if under about half of it lies in a sphere of 15 atoms' volume. So small a cell can't hold a shallow, hydrogen-like state. A state with no unpaired electron is spin-restricted. Each method has its own state of each charge, which is the lowest that it found, except that one with a spread carrier has to be 0.7 eV lower to count, and one with a carrier trapped elsewhere 0.5 eV. Charges that weren't tried can be lower, as the film itself can trap further carriers. A bond is any contact within 0.45 Å of the covalent radii's sum that no third atom bridges at over 80°. Formation energies have the Fermi level at the method's own valence edge, and exchange atoms with fcc Pt. They leave out what the glass itself gained, where undoing the defect shows a gain. If the Pt held all the change, its formal valence would be the charge. An atom's spin or share is that in its Voronoi cell.", "charges_tried": ["+3", "+2", "+1", "0", "−1"], "charges_left_out_as_too_large_for_the_cell": ["+4"], "site": "6 of 6", "place_angstrom": [8.76, 5.36, 8.76], "the_host_cells_atoms_by_number_of_bonds_in_r2scan": {"N": {"2": 1, "3": 60, "4": 3}, "Si": {"4": 46, "5": 2}}, "structure_before_relaxing_made_from_the_r2scan_host": {"lattice_angstrom": [[10.866, -0.088, 0.295], [-0.088, 10.494, 0.04], [0.295, 0.04, 10.724]], "positions_angstrom": {"N1": [0.56, 8.47, 8.02], "N2": [6.77, 1.31, 4.65], "N3": [5.46, 4.02, 6.15], "N4": [11.08, 0.32, 6.67], "N5": [6.6, 5.44, 7.87], "N6": [0.58, 2.93, 6.94], "N7": [1.44, 10.17, 0.39], "N8": [7.88, 6.0, 10.3], "N9": [8.5, 2.17, 2.71], "N10": [9.16, 0.1, 4.57], "N11": [7.4, 5.54, 5.11], "N12": [8.8, 4.0, 6.97], "N13": [10.14, 1.67, 0.5], "N14": [2.56, 9.46, 6.2], "N15": [0.53, 8.18, 5.36], "N16": [10.78, 8.97, 2.85], "N17": [2.85, 3.93, 5.92], "N18": [7.27, 5.29, 2.46], "N19": [3.77, 9.6, 8.88], "N20": [6.74, 8.08, 8.52], "N21": [9.9, 2.83, 4.82], "N22": [2.49, 5.02, 10.79], "N23": [3.82, 8.86, 0.98], "N24": [2.73, 0.16, 2.77], "N25": [8.17, 10.1, 2.03], "N26": [4.64, 6.51, 2.17], "N27": [5.17, 9.72, 3.69], "N28": [9.37, 2.07, 8.68], "N29": [5.74, 4.02, 1.01], "N30": [5.74, 1.39, 2.04], "N31": [5.2, 10.49, 7.02], "N32": [3.22, 2.82, 1.86], "N33": [2.08, 2.42, 10.16], "N34": [2.97, 1.57, 7.5], "N35": [4.16, 4.04, 8.75], "N36": [0.48, 3.46, 2.01], "N37": [10.99, 0.88, 2.86], "N38": [0.36, 0.39, 8.91], "N39": [8.87, 3.8, 0.54], "N40": [10.94, 6.4, 10.22], "N41": [3.0, 8.14, 3.52], "N42": [2.31, 6.0, 8.01], "N43": [2.71, 6.46, 5.18], "N44": [4.73, 4.79, 3.91], "N45": [5.19, 7.09, 4.96], "N46": [8.89, 6.88, 6.83], "N47": [2.33, 7.55, 10.11], "N48": [9.02, 7.32, 1.6], "N49": [9.65, 6.61, 4.09], "N50": [7.03, 9.1, 5.88], "N51": [7.68, 1.71, 10.8], "N52": [6.64, 2.66, 8.36], "N53": [9.05, 9.47, 7.54], "N54": [0.88, 6.53, 1.98], "N55": [0.31, 5.39, 5.89], "N56": [9.08, 8.6, 9.98], "N57": [6.46, 8.27, 0.68], "N58": [6.57, 10.36, 9.38], "N59": [4.82, 1.87, 10.21], "N60": [4.96, 6.52, 9.99], "N61": [7.26, 7.85, 3.43], "N62": [4.25, 1.96, 4.33], "N63": [1.7, 2.18, 4.42], "N64": [8.2, 1.24, 6.52], "Si65": [0.89, 9.34, 6.56], "Si66": [2.95, 9.13, 10.43], "Si67": [10.32, 6.74, 5.67], "Si68": [1.88, 3.47, 0.88], "Si69": [6.73, 0.32, 6.06], "Si70": [2.07, 5.41, 6.33], "Si71": [3.76, 9.37, 2.68], "Si72": [5.75, 5.49, 5.22], "Si73": [10.85, 1.45, 8.01], "Si74": [4.27, 3.53, 5.05], "Si75": [6.41, 1.53, 9.67], "Si76": [9.79, 2.87, 1.7], "Si77": [5.62, 3.99, 7.84], "Si78": [1.17, 6.35, 0.41], "Si79": [3.48, 2.45, 9.13], "Si80": [1.11, 10.22, 2.11], "Si81": [9.62, 10.22, 3.07], "Si82": [3.46, 5.54, 9.41], "Si83": [9.39, 6.96, 10.65], "Si84": [1.24, 7.14, 8.8], "Si85": [5.44, 9.52, 8.44], "Si86": [6.53, 6.42, 9.26], "Si87": [8.01, 6.3, 3.68], "Si88": [8.48, 1.75, 4.43], "Si89": [5.54, 5.07, 2.37], "Si90": [2.92, 1.78, 3.28], "Si91": [7.44, 4.7, 0.83], "Si92": [7.69, 8.43, 1.91], "Si93": [6.12, 8.46, 4.52], "Si94": [4.84, 7.47, 0.77], "Si95": [11.19, 2.34, 3.77], "Si96": [7.95, 5.44, 6.74], "Si97": [9.18, 2.37, 10.31], "Si98": [10.43, 7.3, 2.68], "Si99": [4.79, 2.54, 1.08], "Si100": [10.35, 3.78, 6.24], "Si101": [3.87, 6.66, 3.83], "Si102": [8.17, 2.56, 7.61], "Si103": [7.41, 8.99, 9.97], "Si104": [7.93, 8.29, 7.11], "Si105": [7.45, 1.14, 1.7], "Si106": [10.16, 9.35, 8.9], "Si107": [2.25, 8.09, 5.03], "Si108": [3.48, 10.44, 7.3], "Si109": [5.49, 0.96, 3.66], "Si110": [2.04, 2.47, 6.17], "Si111": [0.99, 1.05, 10.33], "Si112": [9.46, 0.06, 6.2], "Pt113": [8.76, 5.36, 8.76]}}, "gap_in_hse06_ev": 3.91, "gap_in_r2scan_ev": 3.02, "levels": [{"charges": "+3/+2", "above_valence_edge_in_hse06_ev": -0.57, "below_conduction_edge_in_hse06_ev": 4.49, "above_valence_edge_in_r2scan_ev": -0.99, "notes_on_hse06": ["Here it lies below the valence edge, so charge +3 is at best metastable.", "Here a carrier lies mainly on the film's atoms beyond the defect's first neighbours at charge +3, in a trap that the film has anyway or that the defect made."]}, {"charges": "+2/+1", "above_valence_edge_in_hse06_ev": 0.53, "below_conduction_edge_in_hse06_ev": 3.38, "above_valence_edge_in_r2scan_ev": -0.06}, {"charges": "+1/0", "above_valence_edge_in_hse06_ev": 1.19, "below_conduction_edge_in_hse06_ev": 2.73, "above_valence_edge_in_r2scan_ev": 0.54}, {"charges": "0/−1", "above_valence_edge_in_hse06_ev": 3.33, "below_conduction_edge_in_hse06_ev": 0.58, "above_valence_edge_in_r2scan_ev": 2.59}], "vertical_levels": [{"from_charge": "+2", "to_charge": "+1", "above_valence_edge_in_hse06_ev": 2.27, "below_conduction_edge_in_hse06_ev": 1.64}, {"from_charge": "+1", "to_charge": "+2", "above_valence_edge_in_hse06_ev": -0.49, "below_conduction_edge_in_hse06_ev": 4.41, "notes_on_hse06": ["Here it lies within the valence band."]}, {"from_charge": "+1", "to_charge": "0", "above_valence_edge_in_hse06_ev": 2.54, "below_conduction_edge_in_hse06_ev": 1.37}, {"from_charge": "0", "to_charge": "+1", "above_valence_edge_in_hse06_ev": 0.05, "below_conduction_edge_in_hse06_ev": 3.87}, {"from_charge": "−1", "to_charge": "0", "above_valence_edge_in_hse06_ev": 2.25, "below_conduction_edge_in_hse06_ev": 1.66}], "u_by_charge_in_hse06_ev": {"+1": 0.65, "0": 2.14}, "states_in_hse06": [{"charge": "+3", "unpaired_electrons": 1, "carriers": "some trapped elsewhere in the film", "formation_energy_in_r2scan_ev": 3.32, "correction_included_in_hse06_ev": 2.81, "bonds_of_the_added_Pt": "N at 2.09, N at 2.09, N at 2.19 Å", "atoms_with_most_spin": [{"atom": "N54", "spin": 0.77, "from_the_added_atom_angstrom": 4.5, "bonds": "Si at 1.67, Si at 1.70 Å"}], "other_minima": [{"uncorrected_energy_over_this_in_hse06_ev": 0.59, "unpaired_electrons": 3}, {"uncorrected_energy_over_this_in_hse06_ev": 0.72, "unpaired_electrons": 1, "carriers": "on or beside the defect"}], "unpaired_electrons_tried_in_either_method": [1, 3], "starts": {"HSE06": 5, "r²SCAN": 29}, "largest_force_ev_per_angstrom": 0.009, "relaxed_positions_of_atoms_that_moved_over_0.15_angstrom": {"N28": [9.5, 2.38, 8.73], "N40": [10.88, 6.17, 10.15], "N47": [2.14, 7.62, 10.19], "N64": [8.2, 1.2, 6.69], "Si97": [9.15, 2.2, 10.36], "Pt113": [10.27, 4.3, 9.45]}}, {"charge": "+2", "unpaired_electrons": 0, "carriers": "on or beside the defect", "lowest_of_the_charges_tried_at_fermi_levels": "below 0.53 eV", "formation_energy_in_r2scan_ev": 2.33, "correction_included_in_hse06_ev": 1.45, "bonds_of_the_added_Pt": "N at 2.04, N at 2.13, N at 2.22 Å", "other_minima": [{"uncorrected_energy_over_this_in_hse06_ev": 0.26, "unpaired_electrons": 0}, {"uncorrected_energy_over_this_in_hse06_ev": 0.62, "unpaired_electrons": 2}], "unpaired_electrons_tried_in_either_method": [0, 2], "starts": {"HSE06": 3, "r²SCAN": 29}, "largest_force_ev_per_angstrom": 0.038, "relaxed_positions_of_atoms_that_moved_over_0.15_angstrom": {"N12": [8.72, 3.99, 6.8], "N22": [2.57, 4.95, 10.92], "N28": [9.5, 2.47, 8.72], "N38": [0.22, 0.44, 8.94], "N40": [10.93, 6.16, 10.1], "N42": [1.78, 5.75, 7.84], "N47": [2.37, 7.42, 10.0], "N55": [0.24, 5.33, 5.57], "N64": [8.2, 1.17, 6.72], "Si70": [1.93, 5.37, 6.12], "Si82": [3.7, 5.45, 9.75], "Si100": [10.26, 3.79, 6.07], "Pt113": [11.14, 4.41, 8.74]}}, {"charge": "+1", "unpaired_electrons": 1, "carriers": "on or beside the defect", "lowest_of_the_charges_tried_at_fermi_levels": "above 0.53 eV and below 1.19 eV", "formation_energy_in_r2scan_ev": 2.27, "correction_included_in_hse06_ev": 0.55, "bonds_of_the_added_Pt": "N at 2.17, N at 2.23, N at 2.42 Å", "atoms_with_most_spin": [{"atom": "Pt113", "spin": 0.72}, {"atom": "N42", "spin": 0.15, "from_the_added_atom_angstrom": 2.4, "bonds": "Si at 1.76, Si at 1.84, Si at 1.93, Pt at 2.42 Å"}], "unpaired_electrons_tried_in_either_method": [1, 3], "starts": {"HSE06": 2, "r²SCAN": 22}, "largest_force_ev_per_angstrom": 0.036, "relaxed_positions_of_atoms_that_moved_over_0.15_angstrom": {"N40": [10.95, 6.24, 10.15], "Pt113": [11.24, 4.5, 8.87]}}, {"charge": "0", "unpaired_electrons": 0, "carriers": "on or beside the defect", "lowest_of_the_charges_tried_at_fermi_levels": "above 1.19 eV and below 3.33 eV", "formation_energy_in_r2scan_ev": 2.81, "bonds_of_the_added_Pt": "N at 2.09, Si at 2.20, N at 2.24 Å", "other_minima": [{"uncorrected_energy_over_this_in_hse06_ev": 0.21, "unpaired_electrons": 0}], "unpaired_electrons_tried_in_either_method": [0, 2], "starts": {"HSE06": 2, "r²SCAN": 29}, "largest_force_ev_per_angstrom": 0.026, "relaxed_positions_of_atoms_that_moved_over_0.15_angstrom": {"N12": [8.91, 4.0, 7.17], "N28": [9.3, 1.55, 8.56], "N39": [8.95, 4.02, 0.67], "N64": [8.2, 1.29, 6.38], "Si97": [9.22, 2.3, 10.1], "Pt113": [9.39, 4.35, 9.33]}}, {"charge": "−1", "unpaired_electrons": 1, "carriers": "on or beside the defect", "lowest_of_the_charges_tried_at_fermi_levels": "above 3.33 eV", "formation_energy_in_r2scan_ev": 5.4, "correction_included_in_hse06_ev": -0.15, "bonds_of_the_added_Pt": "N at 2.16, N at 2.18, Si at 2.22 Å", "atoms_with_most_spin": [{"atom": "Pt113", "spin": 0.58}, {"atom": "N39", "spin": 0.16, "from_the_added_atom_angstrom": 2.2, "bonds": "Si at 1.66, Si at 1.67, Pt at 2.16 Å"}], "other_minima": [{"uncorrected_energy_over_this_in_hse06_ev": 0.33, "unpaired_electrons": 1}], "unpaired_electrons_tried_in_either_method": [1], "starts": {"HSE06": 2, "r²SCAN": 19}, "largest_force_ev_per_angstrom": 0.042, "relaxed_positions_of_atoms_that_moved_over_0.15_angstrom": {"N8": [7.79, 6.06, 10.41], "N18": [7.14, 5.38, 2.57], "N28": [9.27, 1.65, 8.54], "N39": [8.96, 4.15, 1.01], "N51": [7.76, 1.93, 10.75], "N64": [8.21, 1.22, 6.37], "Si91": [7.42, 4.78, 0.99], "Si97": [9.3, 2.48, 10.05], "Pt113": [10.09, 4.54, 9.77]}}]}